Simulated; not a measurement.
{"formula": "ZnFeSn2O6", "space_group": "P1", "property": "vacancy", "of": {"defect": "Zn vacancy", "charge": 0}, "method": {"name": "r²SCAN+U (U = 2.5 eV on Fe) supercell, relaxed in a fixed cell", "program": "dft", "known_error": ""}, "notes": ["It is in an antiferromagnetic supercell of 80 atoms that repeats every 10.6 Å.", "In the compound the chemical potential of Zn is at most its element's, and wherever it is lower, the vacancy costs less by as much.", "Only the neutral defect was calculated, though in a crystal with a gap a charged one may cost less.", "The values leave out spin–orbit coupling.", "The remaining notes are on the crystal's structure and ground state.", "In our tests on oxides, the gap in r²SCAN with a U missed measured ones by 0.5 eV on average, and was about as often too wide as too narrow.", "r²SCAN+U can choose the wrong magnetic order, or give one to a crystal that really has none.", "With a U, an order of the d orbitals can distort a crystal far more than it really does."], "caution": "The crystal's structure or ground state is in some doubt; see the notes after the results.", "structure": {"cell": {"a": 5.286, "b": 5.332, "c": 5.591, "alpha": 91.9, "beta": 116.69, "gamma": 119.45}, "sites": [["Zn", "1a", 0, 0, 0], ["Fe", "1a", 0.4547, 0.7175, 0.178], ["Sn", "1a", 0.0335, 0.5078, 0.5464], ["Sn", "1a", 0.4326, 0.2068, 0.645], ["O", "1a", 0.2329, 0.797, 0.3567], ["O", "1a", 0.2347, 0.9177, 0.8388], ["O", "1a", 0.527, 0.601, 0.8465], ["O", "1a", 0.5495, 0.4022, 0.3572], ["O", "1a", 0.9176, 0.3042, 0.8366], ["O", "1a", 0.9525, 0.1221, 0.3519]], "relaxed_in": "r²SCAN+U (U = 2.5 eV on Fe)", "starting_structure": "a calculated one, made by putting other elements into a structure from the Materials Project or the Crystallography Open Database and relaxing it with the learned potential PET-OMat"}, "values": {"formation_energy_with_its_atom_put_in_its_element_eV": 2.63, "element_as": "hcp Zn (space group P6_3/mmc)", "change_of_net_moment_muB": 2.0}, "ground_state": {"method": "r²SCAN+U", "program": "dft", "energy_above_hull_meV_per_atom": 42, "magnetic_order": "antiferromagnetic", "kind_of_order_is_decided_in_this_method": false}, "notes_on_the_results": {"notes": ["Relaxing moves the nearest atoms: 5 O by 0.15 Å outwards on average.", "The crystal's gap in r²SCAN+U is 0.67 eV, and the vacancy leaves 1.0 electrons in it, about 0.2 eV above the valence band.", "If Zn's charge in the crystal is +2, as was assumed, its vacancy leaves two holes. A U can hold them on single atoms, so relaxations were started with them on chosen atoms, and with none chosen. In the lowest, they go mainly to 2 Fe at 3.2 Å from the empty site. The moment within those atoms' spheres is 4.0 μB, against 3.4 in the crystal. Every start ended in that state. No start put a lone hole on a single anion. Other placements may be lower.", "A learned potential (PET-OMat) gave DFT its first guess, and found no other low minimum by pushing the atoms around this vacancy. Two further starting structures for DFT had a new bond between two of the vacancy's anions. Those gave no clearly lower form.", "The remaining notes are on the crystal's structure and ground state.", "The crystal's relaxation began in space group R3 with 10 atoms in the primitive cell, and didn't keep that symmetry.", "The lowest calculated mixture of competing phases rests on the fitted energy of Fe, with which that metal's compounds are usually off by 0.1 eV for each of its atoms, and seldom by over 0.3. Alloys and other metal-rich compounds of Fe are left out in r²SCAN+U, and one of them might lower the mixture.", "The magnetic order is undecided, since the lowest states are too close to rank with confidence.", "The gap depends on the order: in r²SCAN+U and on the same k-points, another state, with a net moment of 4.0 μB per formula unit, has a gap that is 0.08 eV narrower."]}, "run_times": {"this_property": ["The learned potential PET-OMat, relaxations of a supercell with a vacancy (79 atoms, 1 defect position): 51 s on 16 vCPUs (Intel Xeon).", "r²SCAN+U relaxation in a fixed cell, 11 runs (12 k-points, spin-polarised): from 3.1 min (80 atoms, 5 steps) to 18 min (79 atoms, 9 steps) on 16 vCPUs, summing to 98 min.", "r²SCAN+U single point, 3 runs (spin-polarised): from 12 s (20 atoms, 48 k-points) to 3.0 min (79 atoms, 48 k-points) on 16 vCPUs, summing to 3.7 min.", "Together these used 27 vCPU-hours.", "Its runs, timed or not, include those on the perfect crystal, but not any shared ones behind its element's energy."]}}